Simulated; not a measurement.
{"formula": "Sr2MgAs2", "space_group": "Cmc2_1", "property": "point defect", "of": {"defect": "Se on As's site", "site": ["As", "4a", 0, 0.44, 0.7966]}, "method": {"name": "r²SCAN+rVV10 supercell at one k-point, searched from several starting structures in PBEsol, corrected for its size, and set against HSE06's band edges", "program": "VASP 6.6.1, with our DFT code for the band edges and the permittivity, and pydefect 0.10.1 for the correction", "known_error": "Twenty donors' levels were 0.15 eV from measured ones on average, but the seven deeper than 0.1 eV were 0.4 off and the worst 1.4; formation energies were 0.5 eV off for Schottky and Frenkel pairs, nearly all in halides, and a like calculation of neutral oxygen vacancies was 0.8 eV off."}, "notes": ["Charges from +1 to −1 were calculated, in a supercell of 50 atoms whose images lie 11.6 Å apart. There, at one mean-value k-point, away from Γ, VASP relaxed eleven defect structures with PBEsol, and then, with r²SCAN+rVV10, the best at each charge that the defect held. A relaxation stops, often at its first step in the second functional, once it is predicted to gain under 4 meV more in the first or 8 meV in the second, and that gain is counted. One that runs out of steps may have up to 50 meV left. The size correction (after Kumagai and Oba) uses a static permittivity of 13.5 to 14.2 by axis. Of two sites it is on the one that is lowest at a charge of +1, by 0.05 eV in PBEsol. Its other charges were started only there, and on another site its levels may differ.", "Only the nearest neighbours are listed, so longer bonds may be left out.", "The remaining notes are on the crystal's structure and ground state.", "The gap in r²SCAN+rVV10 is typically 20 to 30% too narrow, by our tests."], "caution": "Some of these results are doubtful; see the notes after them.", "structure": {"cell": {"a": 4.438, "b": 16.758, "c": 7.66}, "sites": [["Sr", "4a", 0, 0.0366, 0], ["Sr", "4a", 0, 0.2037, 0.3339], ["Mg", "4a", 0, 0.405, 0.1493], ["As", "4a", 0, 0.1713, 0.7329], ["As", "4a", 0, 0.44, 0.7966]], "relaxed_in": "r²SCAN+rVV10", "starting_structure": "a calculated one, made by putting other elements into a structure from the Materials Project or the Crystallography Open Database and relaxing it with the learned potential PET-OMat"}, "values": {"host_band_gap_eV": 1.85, "stable_charges": [1, 0], "further_charges_may_be_stable": true, "transition_levels": [{"charges": "+1/0", "above_valence_band_eV": 1.82, "below_conduction_band_eV": 0.03, "kind": "shallow donor"}], "formation_energy_with_fermi_level_at_valence_band_top_eV": {"+1": -0.54, "0": 1.28}, "formation_energy_with_fermi_level_in_mid_gap_eV": 0.38, "growth_for_these_energies": {"favours_the_defect": "most", "chemical_potentials_from_elements_at_0_K_eV": {"Se": -4.17, "As": -2.6}, "in_equilibrium_with": ["elemental Mg", "solid SrSe from the Materials Project"]}}, "ground_state": {"method": "r²SCAN+rVV10", "program": "our DFT code", "energy_above_hull_meV_per_atom": 0, "magnetic_order": "none"}, "notes_on_the_results": {"notes": ["Aligned by the mean electrostatic potential, HSE06's valence-band top lies 0.23 eV below r²SCAN+rVV10's, and its conduction-band bottom 0.07 eV above r²SCAN+rVV10's, whose gap is 1.54 eV with the supercell's settings. Unless it is said below, a deep level stays put while those edges move, so its depth changes by that edge's shift.", "The level (+1/0) is shallow: no deeper state of its electron was found by a search that began in PBEsol, and a hydrogen-like model with a calculated band mass of 0.37 free-electron masses binds it by roughly 0.026 eV.", "At a charge of +1, it has 2 Mg at 2.85 to 2.95 Å and 6 Sr at 3.17 to 3.38 Å, where As had 2 Mg at 2.76 to 2.83 Å and 6 Sr at 3.16 to 3.29 Å.", "At a charge of −1 the extra electrons spread widely from each of the search's usual starting structures that settled in PBEsol, whose conduction band lies too low. So four distorted starting structures were relaxed again at a k-point where that band lies 0.23 eV higher. None gave a settled structure with those electrons localised in the gap. A DX centre isn't ruled out.", "With the Fermi level less than 0.54 eV above the valence-band top its energy is below zero, so it would form until it had pushed the Fermi level back."]}, "run_times": {"this_property": ["Our DFT code, r²SCAN single point, 2 runs (10 atoms): 8 s (45 k-points) and 20 s (160 k-points) on 4 vCPUs (AMD EPYC).", "Our DFT code, r²SCAN single point with band energies, 3 runs (10 atoms): from 11 s (45 k-points, bands at 9 k-points) to 27 s (45 k-points, bands at 62 k-points) on 4 vCPUs (AMD EPYC), summing to 53 s.", "Our DFT code, HSE06 single point with band energies (10 atoms, 45 k-points, bands at 3 k-points): 84 s on 16 vCPUs (AMD EPYC).", "Our DFT code, r²SCAN DFPT Γ-point phonons, permittivity and Born charges with their ground state (10 atoms, 48 k-points, 324-point k-mesh for the density and further k-points of its own for the field's response): 1.7 min on 16 vCPUs (AMD EPYC).", "pydefect, finite-size charge corrections, 10 runs: 2 s each on 4 vCPUs (AMD EPYC), summing to 20 s.", "Its runs, timed or not, include those on the perfect crystal, and any on an element, but not those behind its hull of competing phases."]}}